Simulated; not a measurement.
{"formula": "TaMnRuGe", "space_group": "F-43m", "property": "piezoelectric response", "method": {"name": "r²SCAN, from the Berry phases and stresses of strained cells, the Born charges and the vibrations at Γ, at 0 K", "program": "dft", "known_error": "In our tests of r²SCAN on three crystals like wurtzite, d₃₃ was 2 to 20% from the measured one, and a soft crystal's coefficients, or those whose electrons' and atoms' parts largely cancel, can be much further off."}, "notes": ["The coefficients are the independent ones of one domain, in Voigt's notation, with x along a and y in the plane of a and b. e is for a held strain, and d for a free crystal. Both change sign in the inverted crystal.", "The values leave out spin–orbit coupling.", "The remaining notes are on the crystal's structure and ground state.", "In an intermetallic compound, boride, carbide or silicide of a transition metal, the gap in r²SCAN can be too wide as well as too narrow."], "caution": "Some of these results are doubtful; see the notes after them.", "values": {"largest_longitudinal_e_C_per_m2": null, "largest_longitudinal_d_pC_per_N": null, "largest_shear_d_pC_per_N": null, "size_of_hydrostatic_d_pC_per_N": null, "largest_longitudinal_g_mV_m_per_N": null, "largest_thickness_coupling_k2_percent": null, "largest_shear_thickness_coupling_k2_percent": null, "largest_clamped_film_e31f_C_per_m2": null, "largest_harvesting_figure_GPa": null, "e_C_per_m2": null, "d_pC_per_N": null}, "structure": {"cell": {"a": 6.038}, "sites": [["Ta", "4a", 0, 0, 0], ["Mn", "4c", 0.25, 0.25, 0.25], ["Ru", "4d", 0.75, 0.75, 0.75], ["Ge", "4b", 0.5, 0.5, 0.5]], "relaxed_in": "r²SCAN", "starting_structure": "a calculated one from the Open Quantum Materials Database"}, "ground_state": {"method": "r²SCAN", "program": "dft", "energy_above_hull_meV_per_atom": 96, "magnetic_order": "none"}, "notes_on_the_results": {"notes": ["Those differ slightly, which adds to the error of any difference between the runs, and can by itself fail a check.", "The numbers that follow are only as calculated, and are too unsure to count as results. In r²SCAN the gap is only 0.05 eV, under our limit of 0.1 eV, below which the response to a field may not be converged.", "Piezoelectric stress coefficient: e₁₄ = −0.21 C/m². Strain coefficient, for a free crystal, as calculated but too unsure to count: d₁₄ = −1.8 pC/N.", "Elastic constants, with the atoms free and no field: C₁₁ = 425, C₁₂ = 173 and C₄₄ = 117 GPa.", "The longitudinal e is largest in size along [111], at −0.24 C/m². Of that, −0.20 comes from the electrons with the atoms held, and −0.04 from the atoms' shifts.", "A plate's most nearly longitudinal thickness vibration has a coupling k² of under 0.1%, however the plate is cut. A shear thickness vibration's k² is up to 0.1%, with the normal along [110]. Its motion is along (x, y, z) = (0.00, 0.00, 1.00), with an e of 0.21 C/m² in size and a stiffness at zero field of 117 GPa. The static permittivity along that normal is 63.4.", "In a film that its substrate holds in the plane, the transverse coefficient e₃₁,f, which is the charge on its faces for a stretch in the plane, is up to 0.25 C/m² in size, with the film's normal along (x, y, z) = (0.44, 0.44, 0.78). With that normal, e₃₁,f is +0.25 C/m² for a stretch along (x, y, z) = (0.71, −0.71, 0.00), against +0.11 for one across that. Of the +0.25, +0.21 comes from the electrons with the atoms held, and +0.04 from the atoms' shifts. The harvesting figure e₃₁,f²/ε is up to 0.11 GPa, with the normal along (x, y, z) = (0.44, 0.44, 0.78), where the film's relative permittivity is 63.4.", "In size, the largest longitudinal d is 1.0 pC/N, along [111]. The largest voltage coefficient g of a plate with electrodes on its faces, which is d over the free crystal's permittivity, both along its normal, is 1.8 mV m/N, along [111]. The largest shear coefficient of any cut is 1.8 pC/N in size, with the field along [001], and the shear in the plane normal to the field. The crystal isn't polar, so an equal pressure on all sides gives no polarisation."]}, "run_times": {"this_property": ["r²SCAN DFPT Γ-point phonons, permittivity and Born charges with their ground state (4 atoms, 9×9×9 k-mesh, 12×12×12 k-mesh for the density and further k-points of its own for the field's response): 39 s on 4 vCPUs (AMD EPYC).", "r²SCAN single point with Berry-phase polarisation (4 atoms, 11×11×11 k-mesh): 10 s on 4 vCPUs (AMD EPYC).", "r²SCAN single point with Berry-phase polarisation, 2 runs (4 atoms, 11×11×11 k-mesh): 45 to 46 s each on 4 vCPUs (AMD EPYC).", "Together these used 9.3 vCPU-minutes."]}}